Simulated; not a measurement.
{"formula": "Ca4ScNb3N8", "space_group": "R-3m", "property": "Bader charges", "method": {"name": "r²SCAN, with Bader's analysis of the density", "program": "our DFT code", "known_error": "In our tests on over 100 crystals, our DFT code's and VASP's mean charges of an element differed by 0.01 e in the median, and by about 0.3 e at most, in perchlorates, where our DFT code's match a calculation with all the electrons."}, "notes": ["A Bader charge is not an oxidation state: in a salt it's usually smaller, and in an alloy it also counts how the atoms share the space.", "Our own script averages the atoms' charges, and gives any maximum of the density on a bond between two like atoms of a non-metal or metalloid to those atoms.", "Electrons between the atoms, as in an electride, count as an atom's unless the density has a maximum there."], "structure": {"cell": {"a": 6.398, "c": 16.588}, "sites": [["Ca", "3a", 0, 0, 0], ["Ca", "9e", 0.5, 0, 0], ["Sc", "3b", 0, 0, 0.5], ["Nb", "9d", 0.5, 0, 0.5], ["N", "6c", 0, 0, 0.2383], ["N", "18h", 0.1617, 0.8383, 0.0962]], "relaxed_in": "r²SCAN", "starting_structure": "a calculated one from the Alexandria database"}, "values": {"mean_charges_e": {"Ca": 1.39, "Sc": 1.87, "Nb": 2.25, "N": -1.77}, "mean_basin_volumes_Å3": {"Ca": 11.3, "Sc": 8.7, "Nb": 10.7, "N": 13.8}}, "ground_state": {"method": "r²SCAN", "program": "our DFT code", "energy_above_hull_meV_per_atom": 39, "magnetic_order": "none"}, "run_times": {"this_property": ["Our DFT code, r²SCAN single point with Bader charges (16 atoms, 11×11×11 k-mesh): 23 s on 16 vCPUs (AMD EPYC)."]}}